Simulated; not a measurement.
{"formula": "Ba2LaAg5S6", "space_group": "C2/m", "property": "Seebeck coefficient against doping and temperature", "of": {"carriers": "electrons"}, "method": {"name": "Boltzmann equation at a constant relaxation time, on HSE06's bands with spin–orbit coupling, as our own script fitted them to its levels and r²SCAN's", "program": "The DFT code and BoltzTraP2 26.3.1", "known_error": "In our only tests with gaps over 1 eV in r²SCAN, on three oxides and TiCoSb, whose gaps reach 2.2 eV, it fell short of all 14 measured coefficients, typically by a third. Our checks add no k-points between the lines that a note describes, so a value can occasionally be off by several times what they show, above all where many bands cross near an edge, as in a supercell."}, "notes": ["Each mass is that of one parabolic band with as many electrons and the same conductivity or Seebeck coefficient.", "While one sign of carrier conducts, the coefficient depends on how the relaxation time changes with energy, and not on its length. The second set of values has scattering in proportion to the density of states, which in doped crystals missed measurements by more, nearly always falling short, and sometimes had the wrong sign.", "The highest power factor is sought among the dopings of 10¹⁷ to 10²¹ per cm³ that give the coefficient the carriers' own sign, and leave the Fermi level within 0.5 eV of the gap.", "Doping only moves the Fermi level in the static crystal's bands, which is crude at 10²¹ per cm³. Phonon drag and polarons are left out, and whether the crystal can be so doped or so heated isn't calculated.", "The remaining notes are on the crystal's structure and ground state.", "r²SCAN puts Cu's and Ag's filled d levels too high, so such a compound's gap is typically 0.6 to 1.1 eV too narrow, and can close."], "caution": "Some of these results are doubtful; see the notes after them.", "structure": {"cell": {"a": 14.033, "b": 4.266, "c": 11.261, "beta": 94.75}, "sites": [["Ag", "2a", 0, 0, 0], ["Ag", "4i", 0.0195, 0, 0.2533], ["Ag", "4i", 0.3563, 0, 0.0358], ["Ba", "4i", 0.251, 0, 0.709], ["La", "2d", 0, 0.5, 0.5], ["S", "4i", 0.1322, 0, 0.4477], ["S", "4i", 0.1581, 0, 0.0996], ["S", "4i", 0.414, 0, 0.2574]], "relaxed_in": "r²SCAN", "starting_structure": "a measured one from the Crystallography Open Database"}, "values": {"net_doping_per_cm3": [1e+18, 1e+19, 1e+20, 1e+21], "seebeck_coefficient_microvolt_per_K": {"300 K": [-468, -274, -105, -17], "600 K": [-552, -355, -166, -38], "900 K": [-598, -400, -207, -56]}, "seebeck_coefficient_with_scattering_by_density_of_states_microvolt_per_K": {"300 K": [-414, -223, -86, -6], "600 K": [-515, -319, -142, -14], "900 K": [-565, -367, -178, -20]}, "seebeck_coefficient_by_axis_microvolt_per_K": {"best conducting": {"300 K": [-477, -283, -111, -21], "600 K": [-559, -361, -170, -40], "900 K": [-602, -404, -209, -57]}, "second": {"300 K": [-463, -269, -102, -4], "600 K": [-548, -350, -162, -22], "900 K": [-591, -393, -200, -40]}, "third": {"300 K": [-420, -223, -40, -42], "600 K": [-497, -300, -125, -81], "900 K": [-592, -396, -233, -114]}}, "conductivity_over_relaxation_time_1e18_per_ohm_m_s": {"300 K": [0.043, 0.43, 3.9, 31], "600 K": [0.04, 0.39, 3.8, 30], "900 K": [0.037, 0.37, 3.6, 29]}, "conductivity_over_relaxation_time_by_axis_1e18_per_ohm_m_s": {"best conducting": {"300 K": [0.072, 0.72, 7.1, 58], "600 K": [0.07, 0.7, 6.9, 57], "900 K": [0.068, 0.68, 6.6, 55]}, "second": {"300 K": [0.05, 0.49, 4.4, 28], "600 K": [0.044, 0.44, 4.1, 28], "900 K": [0.04, 0.4, 3.9, 26]}, "third": {"300 K": [0.0081, 0.076, 0.39, 6.8], "600 K": [0.0047, 0.045, 0.31, 6.6], "900 K": [0.0038, 0.037, 0.32, 6.6]}}, "fermi_level_above_the_conduction_band_bottom_eV": {"300 K": [-0.07, -0.01, 0.08, 0.45], "600 K": [-0.21, -0.08, 0.06, 0.44], "900 K": [-0.36, -0.18, 0.03, 0.43]}, "conductivity_mass_in_electron_masses": {"300 K": [0.65, 0.66, 0.71, 0.91], "600 K": [0.71, 0.72, 0.75, 0.93], "900 K": [0.76, 0.76, 0.78, 0.96]}, "seebeck_mass_in_electron_masses": {"300 K": [0.82, 0.83, 0.82, 0.58], "600 K": [0.79, 0.79, 0.76, 0.63], "900 K": [0.75, 0.75, 0.73, 0.63]}, "highest_power_factor_over_relaxation_time_1e10_W_per_m_K2_s": {"300 K": 4.7, "600 K": 10, "900 K": 16}, "doping_at_that_power_factor_per_cm3": {"300 K": 5e+19, "600 K": 1e+20, "900 K": 2e+20}, "seebeck_coefficient_at_that_power_factor_microvolt_per_K": {"300 K": -146, "600 K": -160, "900 K": -158}, "gap_of_these_bands_eV": 2.25}, "ground_state": {"method": "r²SCAN", "program": "dft", "energy_above_hull_meV_per_atom": 0, "magnetic_order": "none"}, "notes_on_the_results": {"notes": ["The bands are r²SCAN's, corrected by a fit to HSE06's own levels at 36 k-points. Near the edges the fit misses a point that is left out of it by about 7 meV, on average.", "The bands have a gap of 2.25 eV, against a gap of 1.69 eV in r²SCAN with spin–orbit coupling. HSE06 places f bands only roughly, so these results would be unreliable if the narrow f bands of La lay near a band edge, which this calculation doesn't tell.", "Within 0.3 eV of their bottom, the conduction bands have minima at the zone-boundary point k = (1, 0, −0.5) (one valley) and at Γ (one valley, 0.26 eV higher). Here k is in the reciprocal axes of the conventional cell. Valleys with a barrier of under 15 meV between them count as one. Where two bands cross, the interpolation can make the crossing look like a valley.", "The sums count the calculated bands' states within 1.2 eV of the band edges, with BoltzTraP2's limit on the Fermi function's argument (fd._FD_XMAX) set to 60. For the second set, our script finds the mean squared velocity at each energy in bins of 0.005 meV, on up to eight randomly shifted k-meshes.", "BoltzTraP2 interpolated the bands from 1,458 k-points that symmetry leaves distinct, and misses further points near the edges by about 1 meV. The crystal's lattice planes lie up to 11.2 Å apart, so each k-point near a band edge was put on a line of 16 across the zone, at right angles to those planes. As a check, the sums were repeated with lines of half as many, and with a Fourier series that is smoother from one line to the next, each time with other random shifts. That changes the given tables of Seebeck coefficients and conductivities by 2% or less, with a coefficient's size taken as at least 86 μV/K and at most 500.", "The values without an axis are for grains of all orientations side by side. In so low a symmetry the axes are the conductivity's principal ones, which are found anew at each doping and temperature. It can conduct under 5% as well along the third as it does at best, so the coefficient there is of little use."]}, "run_times": {"this_property": ["r²SCAN+SOC single point with band energies, 22 runs (14 atoms, 36 k-points): from 14 s (bands at 6 k-points) to 3.8 min (bands at 87 k-points) on 16 vCPUs, summing to 37 min.", "Gaussian-process model of a hybrid's correction to the bands, 3 runs: 1 s each on 4 vCPUs (Intel Xeon), summing to 3 s.", "HSE06+SOC single point with band energies, 3 runs (14 atoms, 15 k-points, light settings): from 1.7 min (bands at 9 k-points) to 2.4 min (bands at 12 k-points) on 32 vCPUs (AMD EPYC), summing to 5.9 min.", "BoltzTraP2, band interpolation and Boltzmann transport, 3 runs (14 atoms, 11 bands): from 18 s (738 irreducible k-points) to 34 s (1,458 irreducible k-points) on 4 vCPUs (AMD EPYC), summing to 80 s.", "BoltzTraP2, band interpolation and search for valleys (14 atoms, 11 bands, 161 irreducible k-points): 3 s on 4 vCPUs (AMD EPYC).", "Together these used 13 vCPU-hours."]}}